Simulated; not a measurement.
{"formula": "V2CrGa", "space_group": "P4/mmm", "property": "altermagnetism and spin splitting", "method": {"name": "r²SCAN", "program": "dft", "known_error": "Its classing of a given order agreed with a second analysis for all 137 antiferromagnets in our tests, so it is as sure as the calculated order and structure."}, "notes": ["In the calculated order, spins are opposed in all of the Cr–V pairs at 2.57 Å and in none of the V–V pairs at 2.70 Å. The real crystal's pattern can be another.", "The remaining notes are on the crystal's structure and ground state.", "r²SCAN puts the magnetic metals Cr, Fe and Co too low in energy beside many of their compounds, so one that has been made can seem unstable, most of all where that element is among its competing phases.", "r²SCAN can give a metal moments that are too large, or that the real one lacks, and can choose the wrong order.", "r²SCAN's large moments on V made several metals' volumes over 5% too large in our tests."], "structure": {"cell": {"a": 3.093, "c": 5.693}, "sites": [["V", "2g", 0, 0, 0.2371], ["Cr", "1c", 0.5, 0.5, 0], ["Ga", "1d", 0.5, 0.5, 0.5]], "relaxed_in": "r²SCAN", "starting_structure": "a calculated one from the Alexandria database"}, "values": {"is_altermagnet": false, "largest_spin_moment_within_a_sphere_μB": 1.54}, "ground_state": {"method": "r²SCAN", "program": "dft", "energy_above_hull_meV_per_atom": 73, "magnetic_order": "antiferromagnetic"}, "notes_on_the_results": {"notes": ["It isn't an altermagnet, since a translation takes one spin's atoms to the other's, which makes the two spins' bands the same at every k-point. None of the orders that were searched is one.", "The remaining notes are on the crystal's structure and ground state.", "Another structure of this formula, one from OQMD in space group Ama2, lies 26 meV per atom below the crystal."]}}